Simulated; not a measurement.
{"formula": "CaYGa4", "space_group": "I-4m2", "property": "optical response and colour of a metal", "method": {"name": "r²SCAN", "program": "dft", "known_error": "In our tests on 21 metals, its reflectance near 633 nm missed the measured one by 4 percentage points in the median, but by 19 to 28 in copper, TiN and AuAl₂, and in an earlier test by 38 in VN."}, "notes": ["The spectrum is that of independent particles, without local fields or spin–orbit coupling. The free electrons' damping isn't calculated, but taken as 0.1 eV. The transitions between bands are smeared by 0.1 eV, and their lifetimes, which would smooth peaks and dips, are left out.", "A reflectance is a flat surface's at normal incidence, and the colour is that of its mirror reflection in daylight. They and ε are means over polarisations. The film is free-standing and has that mean ε, and the sunlight is AM1.5G. The sphere is far smaller than the wavelength, and a value for a range is a mean over photon energy. The dip is the lowest clear local minimum from 390 to 750 nm, and its place is only rough.", "The lowest plasmon is taken as the first energy at which ε₁ rises through zero with an ε₂ under 2, or under 5 if that zero is sharp. The strongest peak of energy loss can lie far higher. Over 8 eV ε₁ often grazes zero, so the plasmon can be many eV wide, and another zero could have counted. Its energy hasn't been tested against measurement."], "structure": {"cell": {"a": 4.181, "c": 14.811}, "sites": [["Ca", "2a", 0, 0, 0], ["Y", "2c", 0, 0.5, 0.25], ["Ga", "4e", 0, 0, 0.4165], ["Ga", "4f", 0, 0.5, 0.6682]], "relaxed_in": "r²SCAN", "starting_structure": "a calculated one from the Alexandria database"}, "values": {"unscreened_plasma_energy_of_free_electrons_eV": 4.41, "least_unscreened_plasma_energy_over_polarisations_eV": 3.91, "polarisation_of_plasmon_and_onset": "across c", "lowest_plasmon_eV": 13.68, "interband_onset_eV": null, "reflectance_percent": {"450 nm": 41, "550 nm": 42, "633 nm": 45, "650 nm": 45}, "permittivity_at_633_nm": {"ε1": 4.0, "ε2": 14}, "dip_in_reflectance": {"wavelength_nm": 460, "reflectance_percent": 41}, "interband_ε2": {"0.5 eV": 30, "0.75 eV": 15, "1 eV": 15, "1.25 eV": 15, "1.5 eV": 14, "2 eV": 14, "3 eV": 13, "5 eV": 8.7}, "colour_CIELAB": {"L*": 72, "a*": 2, "b*": 2, "C*": 3}, "sunlight_absorbed_by_an_opaque_piece_percent": 49, "daylight_through_a_10_nm_film_percent": 32, "width_of_hyperbolic_range_eV": 0.0, "absorption_of_a_small_sphere_in_water_um2_per_um3": {"400 to 700 nm": 16, "700 to 1350 nm": 8.8}, "mean_interband_ε2_from_800_to_2500_nm": 16}, "ground_state": {"method": "r²SCAN", "program": "dft", "energy_above_hull_meV_per_atom": 46, "magnetic_order": "none"}, "notes_on_the_results": {"notes": ["The free electrons' plasma energy is 4.41 eV (4.6 across c and 3.9 along c). The plasmon is given for light polarised across c, where the crystal conducts best. That polarisation's ε₁ first rises through zero at 1.47 eV, but with an ε₂ of 14 that is too damped to count as a plasmon. The lowest zero that is sharp, or has little loss, is the plasmon at 13.68 eV.", "For light polarised across c, the ε₂ of the transitions between bands is already over 1 at 0.3 eV, the lowest energy that is looked at, so no onset is given. A clear window, in which it stays under 1 just above the plasmon, is looked for only where the plasmon lies under 5 eV.", "At 633 nm, depending on the polarisation, it reflects 44% across c and 48% along c, a contrast of 4 points.", "The absorption of a small sphere of it in water has no strong, clear peak between 0.5 and 5 eV, but rises to 60 μm² per μm³ by 5 eV. The sphere's plasmon needs ε₁ near −3.5 and a small ε₂.", "From 3.44 eV to 3.72 eV, ε₁ is negative for one polarisation and positive for another, and that is the widest of several such stretches. But to count as hyperbolic it has to be larger in size than ε₂ in both, and no such range is 0.05 eV wide. Within that stretch it comes nearest at 3.58 eV, where ε is 1.5 + 14i across c and −1.7 + 16i along c."]}, "run_times": {"this_property": ["r²SCAN single point with independent-particle optics (6 atoms, 512 k-points, 86 bands, k·p interpolation between the k-points): 68 s on 4 vCPUs (AMD EPYC)."]}}